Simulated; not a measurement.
{"formula": "In2BP3O12", "space_group": "P6_3/m", "property": "relaxed structure and ground state", "method": {"name": "BEEF-vdW", "program": "VASP 6.6.1", "in_general": "The crystal is relaxed with density functional theory in VASP, a plane-wave PAW code, using BEEF-vdW, a nonlocal van der Waals functional that was trained on molecules, solids and surfaces, with spin. DFT starts from a learned potential's guess (PET-MAD or PET-OMat) where that lies near the starting structure, and from the starting structure too where the guess goes far. A few collinear magnetic orders are tried wherever a moment survives, and the relaxation keeps the starting symmetry unless such an order lowers it. All this is at 0 K, for perfectly ordered crystals, without zero-point energy, spin–orbit coupling or a Hubbard U. VASP gives the energies, forces and stresses, and our own optimiser moves the atoms and the cell, with the stress corrected for the finite cutoff."}, "values": {"volume_Å3_per_atom": 13.1, "density_g_per_cm3": 3.7, "formation_energy_eV_per_atom": -2.089, "band_gap_eV": 3.89, "least_direct_gap_eV": 3.89, "magnetic_order": "none"}, "structure": {"cell": {"a": 8.294, "c": 7.914}, "sites": [["In", "4f", "1/3", "2/3", 0.0433], ["B", "2a", 0, 0, 0.25], ["P", "6h", 0.3498, 0.042, 0.25], ["O", "6h", 0.0604, 0.187, 0.25], ["O", "6h", 0.1238, 0.5117, 0.25], ["O", "12i", 0.1532, 0.7354, 0.5876]], "relaxed_in": "BEEF-vdW", "starting_structure": "a measured one from the Crystallography Open Database", "before_relaxation": {"space_group": "P6_3/m", "cell": {"a": 8.17, "c": 7.737}, "sites": [["In", "4f", "1/3", "2/3", 0.0442], ["B", "2a", 0, 0, 0.25], ["P", "6h", 0.3506, 0.0417, 0.25], ["O", "6h", 0.0611, 0.188, 0.25], ["O", "6h", 0.1251, 0.5137, 0.25], ["O", "12i", 0.1539, 0.7338, 0.5866]]}}, "measured": ["Measured at an unlisted temperature: a = 8.170 Å and c = 7.737 Å (Zhang et al., Journal of Solid State Chemistry, 2010; COD 1563587). The relaxed volume is 5.4% larger. In the measured cell, the relaxed fractional coordinates put every atom within 0.02 Å of its measured place."], "notes_on_the_results": {"notes": ["Relaxed In₂BP₃O₁₂: space group P6_3/m, 36 atoms in the primitive cell, 13.10 Å³ per atom, 3.70 g/cm³", "Neighbours: In has 6 O (3 at 2.12 and 3 at 2.26 Å) [InO₆ octahedron, angles 73 to 98°]. B has 3 O at 1.37 Å. P has 4 O (2 at 1.52, 1 at 1.56 and 1 at 1.61 Å). O1 has 1 B at 1.37 Å and 1 P at 1.61 Å (B–O–P 134°). O2 has 1 P at 1.56 Å and 2 In at 2.26 Å. O3 has 1 P at 1.52 Å and 1 In at 2.12 Å (P–O–In 141°). The shortest In–In distance is 3.27 Å.", "Formation energy: −2.089 eV per atom, from tetragonal In (space group I4/mmm), α-rhombohedral B (space group R-3m), black P (space group Cmce; measured enthalpies usually start from red P or else from white P, which lies higher) and O₂ molecules.", "Magnetism: no moments survive from a start with parallel spins.", "Band gap (BEEF-vdW): 3.89 eV, direct, at Γ."]}, "run_times": {"this_calculation": ["The learned potential PET-MAD, first guess at the structure, which DFT may not use (36 atoms): 11 s on 4 vCPUs (AMD EPYC).", "VASP, BEEF-vdW single point, 2 runs (36 atoms): 4.0 min (3×3×3 k-mesh, spin-polarised, light settings) and 4.7 min (4×4×4 k-mesh) on 32 vCPUs (AMD EPYC).", "The learned potential PET-OMat, finite-difference Hessian to precondition DFT's relaxation (36 atoms): 15 s on 4 vCPUs (AMD EPYC).", "VASP, BEEF-vdW relaxation (36 atoms, 3×3×3 k-mesh, 4 steps): 6.5 min on 32 vCPUs (AMD EPYC).", "VASP, BEEF-vdW single point with band energies (36 atoms, 3×3×3 k-mesh, bands at 51 k-points): 11 min on 32 vCPUs (AMD EPYC).", "Together these used 14 vCPU-hours."]}}